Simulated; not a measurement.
{"formula": "Cs2LiAgF6", "space_group": "P-3m1", "property": "magnetic ordering temperature, exchange couplings and magnons", "method": {"name": "r²SCAN fit to collinear orders' energies, with a classical Monte Carlo", "program": "The DFT code and UppASD 6.0.2", "known_error": "Our tests had too few crystals with such spins to give its error."}, "notes": ["These values belong to the calculated collinear order, which may well not be the real one, and another order would have others.", "The couplings are from the energies of collinear orders, with the relaxed crystal held. 12 runs were made, in cells of up to 40 atoms. The k-meshes have 18 to 36 points.", "The model leaves out anisotropy, which can hold a collinear order against a small gain.", "The Curie–Weiss temperature is much rougher than an ordering temperature, and can have the wrong sign where couplings compete.", "A coupling's neighbours are the number of such pairs that an atom of its first site has, on average.", "With the same couplings, quantum spins S would have mean-field and Curie–Weiss temperatures (S + 1)/S times as large as these classical ones.", "The remaining notes are on the crystal's structure and ground state.", "r²SCAN can choose the wrong magnetic order, or give one to a crystal that really has none."], "caution": "The crystal's structure or ground state is in some doubt; see the notes after the results.", "structure": {"cell": {"a": 6.258, "c": 5.26}, "sites": [["Cs", "2d", "1/3", "2/3", 0.2281], ["Li", "1a", 0, 0, 0], ["Ag", "1b", 0, 0, 0.5], ["F", "6i", 0.1465, 0.8535, 0.7548]], "relaxed_in": "r²SCAN", "starting_structure": "a calculated one, made by putting other elements into a structure from the Materials Project or the Crystallography Open Database and relaxing it with the learned potential PET-OMat"}, "values": {"curie_temperature_K": null, "mean_field_temperature_K": null, "curie_weiss_temperature_K": 0.89, "model_keeps_the_order": false, "magnon_bandwidth_meV": null, "mean_spins_with_what_they_induce_μB": {"Ag": 2.0}, "chief_couplings": [{"pair": "Ag–Ag", "distance_Å": 5.26, "neighbours": 2, "J_meV": 0.22}, {"pair": "Ag–Ag", "distance_Å": 6.26, "neighbours": 6, "J_meV": -0.05}, {"pair": "Ag–Ag", "distance_Å": 8.18, "neighbours": 12, "J_meV": 0.01}]}, "ground_state": {"method": "r²SCAN", "program": "dft", "energy_above_hull_meV_per_atom": 19, "magnetic_order": "ferromagnetic", "kind_of_order_is_decided_in_this_method": false}, "notes_on_the_results": {"notes": ["They are fitted to E = −Σ J e·e over pairs of unit vectors, so a positive J favours parallel spins. There are 3 couplings, out to 8.2 Å, which take in those of longer bonds. The fit misses the energies by 0.00 meV per spin, where those energies span 0.64 meV per spin. Divalent silver is like divalent copper, for which KCuF₃ came out over four times too warm, and it has hardly been tested here. One of the orders lies 0.13 meV per spin below the calculated order.", "All of one atom's couplings add up to: Ag +0.23 meV.", "Cooled in UppASD, the model ends in a spiral with a period of about 9.4 Å, 0.15 meV per spin below this order. That gain is 56.7% of the cooled state's energy. In that state the Ag–Ag pairs at 6.26 Å that are parallel in this order have a mean cosine of −0.50, and the Ag–Ag pairs at 8.18 Å that are parallel in this order have a mean cosine of −0.50.", "In a classical Monte Carlo (UppASD) the cooled state orders at 0.90 K, against 2.1 K in mean field. Since that state isn't the collinear order that was calculated, neither of its temperatures is given as a value.", "The remaining notes are on the crystal's structure and ground state.", "The magnetic order is undecided, since the lowest states are too close to rank with confidence.", "Without a U, the gap in r²SCAN of a compound with moments on an open d shell can be several times too narrow."]}, "run_times": {"this_property": ["r²SCAN single point, 6 runs (20 atoms, spin-polarised): from 23 s to 35 s (both of those: 36 k-points) on 4 vCPUs (Intel Xeon), summing to 3.0 min.", "r²SCAN single point, 6 runs (40 atoms, spin-polarised): from 15 s (18 k-points) to 45 s (20 k-points) on 16 vCPUs (Intel Xeon), summing to 3.2 min.", "UppASD, classical Heisenberg Monte Carlo temperature scan with the model's ground state (1 spin and 10 couplings per cell, supercells of some thousands of spins): 26 s on 16 vCPUs (Intel Xeon).", "Together these used 71 vCPU-minutes."]}}